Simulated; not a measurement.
{"formula": "C23H13Cl2NO", "space_group": "P-1", "property": "refractive index and optical absorption", "method": {"name": "r²SCAN+rVV10 by independent particles, moved to HSE06's gap, without excitons, local fields, phonons or spin–orbit coupling", "program": "dft", "known_error": "In our tests on three crystals of molecules or rare-gas atoms the refractive index was 6 to 9% too high, partly because their relaxed cells are denser than the measured ones."}, "notes": ["Local fields, which are strong in a molecule or a molecular ion, would lower the index most along its bonds, and can halve the birefringence, though they hardly changed a carbonate's.", "The onsets rest on HSE06's gap, which is too narrow in such crystals, and leave out excitons, which lower a real edge and so take back much of that error, or reverse it. In our two tests, that gap lay 0.3 and 0.4 eV above the measured edge of absorption.", "Coordinates of k are in the reciprocal axes of the conventional cell."], "caution": "The crystal's structure or ground state is in some doubt; see the notes after the results.", "values": {"refractive_index_at_long_wavelengths": 2.15, "electronic_permittivity": 4.64, "refractive_index_at_589_nm": 2.85, "refractive_index_at_589_nm_by_polarisation": {"at 34° from b": 1.64, "at 10° from a": 2.31, "at 37° from c": 4.05}, "birefringence_at_long_wavelengths": 1.034, "birefringence_at_589_nm": 2.406, "abbe_number": null, "onset_of_direct_absorption_at_1_per_μm_eV": 2.25, "onset_above_band_gap_eV": 0.0, "onset_of_direct_absorption_at_10_per_μm_eV": 2.25, "direct_absorption_at_589_nm_per_μm": 0, "efficiency_of_an_ideal_solar_cell_0.5_μm_thick_by_direct_absorption_percent": 16.7}, "structure": {"cell": {"a": 7.816, "b": 8.247, "c": 12.999, "alpha": 92.63, "beta": 103.37, "gamma": 89.88}, "sites": [["C", "2i", 0.0201, 0.0149, 0.2103], ["C", "2i", 0.0807, 0.2187, 0.055], ["C", "2i", 0.0904, 0.8272, 0.9445], ["C", "2i", 0.119, 0.9291, 0.8682], ["C", "2i", 0.1407, 0.4518, 0.3914], ["C", "2i", 0.1691, 0.524, 0.3048], ["C", "2i", 0.1935, 0.0631, 0.2079], ["C", "2i", 0.222, 0.1648, 0.1298], ["C", "2i", 0.2443, 0.2788, 0.5438], ["C", "2i", 0.2527, 0.7321, 0.6412], ["C", "2i", 0.2704, 0.3523, 0.4534], ["C", "2i", 0.2768, 0.7966, 0.5509], ["C", "2i", 0.3303, 0.5013, 0.2726], ["C", "2i", 0.3423, 0.0037, 0.2837], ["C", "2i", 0.3535, 0.5534, 0.7913], ["C", "2i", 0.3631, 0.5743, 0.1839], ["C", "2i", 0.3758, 0.1907, 0.6059], ["C", "2i", 0.3795, 0.6273, 0.701], ["C", "2i", 0.4332, 0.3287, 0.4238], ["C", "2i", 0.4329, 0.7664, 0.5144], ["C", "2i", 0.4616, 0.4012, 0.3323], ["C", "2i", 0.4616, 0.8316, 0.4209], ["C", "2i", 0.4806, 0.4523, 0.8474], ["H", "2i", 0.0178, 0.4694, 0.4153], ["H", "2i", 0.0699, 0.6011, 0.2591], ["H", "2i", 0.1121, 0.8929, 0.3286], ["H", "2i", 0.1204, 0.2952, 0.567], ["H", "2i", 0.1351, 0.7601, 0.669], ["H", "2i", 0.2014, 0.7869, 1.0037], ["H", "2i", 0.1785, 0.8763, 0.5074], ["H", "2i", 0.232, 0.5761, 0.8163], ["H", "2i", 0.262, 0.6508, 0.1397], ["H", "2i", 0.3549, 0.2002, 0.1285], ["H", "2i", 0.3533, 0.1436, 0.6781], ["H", "2i", 0.4725, 0.043, 0.277], ["H", "2i", 0.4576, 0.3945, 0.9163], ["O", "2i", 0.0101, 0.0807, 0.7162], ["N", "2i", 0.3208, 0.9068, 0.3552], ["Cl", "2i", 0.116, 0.3402, 0.9564], ["Cl", "2i", 0.3309, 0.9925, 0.8722]], "relaxed_in": "r²SCAN+rVV10", "starting_structure": "a measured one from the Crystallography Open Database"}, "ground_state": {"method": "r²SCAN+rVV10", "program": "dft", "energy_above_hull_meV_per_atom": 227, "magnetic_order": "none"}, "notes_on_the_results": {"notes": ["Every transition is moved up by 0.49 eV, which makes the least direct gap 2.25 eV, as in HSE06. That is also its band gap.", "The transition across r²SCAN+rVV10's least direct gap, at the zone-boundary point k = (0, 0.5, −0.5), is allowed: its Kane energy 2|p|²/m is 1.17 eV, as a mean over polarisations.", "Some polarisation reaches 1 per μm at 2.25 eV, and at 3.18 eV all of them do, a spread of 0.94 eV. The first polarisation lies at 38° from c and the last at 41° from b, 84° apart.", "Up to 9 eV, the mean ε₂, smoothed by 0.1 eV, has 5 peaks, of which the lowest in energy and the most prominent are 7.0 at 2.4 eV, 4.0 at 3.4 eV, 5.5 at 4.9 eV and 3.0 at 5.9 eV.", "The mean index doesn't rise from 656 nm to 486, where it is 2.53 and 2.24, so it has no Abbe number.", "Sunlight (AM1.5G) offers 9.8 mA/cm² above the band gap of 2.25 eV, of which a film 500 nm thick on a mirror, with no reflection at its front, absorbs 9.3. With only the radiative loss of a perfect absorber with that gap, a film's efficiency would be 16.7%.", "The remaining notes are on the crystal's structure and ground state.", "In our tests on crystals of molecules, so narrow a gap in r²SCAN+rVV10 was typically 25 to 40% narrower than HSE06's, which may itself be too narrow."]}, "run_times": {"this_property": ["HSE06 single point with band energies (80 atoms, 12 k-points, bands at 6 k-points): 64 s on 32 vCPUs (Intel Xeon).", "r²SCAN+rVV10 single point with independent-particle optics (80 atoms, 24 k-points, 12-point k-mesh for the optics, 325 bands, k·p interpolation between the k-points): 64 s on 16 vCPUs (Intel Xeon).", "r²SCAN+rVV10 single point with independent-particle optics (80 atoms, 24 k-points, 1 k-point for the optics, 104 empty bands): 44 s on 16 vCPUs (AMD EPYC).", "Together these used 63 vCPU-minutes."]}}